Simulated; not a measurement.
{"fragment": "CH3N(CH3)CHC(CH2)O", "formula": "C5H9NO", "face": "δ-Ni₂Si(100)", "about": "Part of a network of reactions for the thermal atomic layer deposition of Ni2Si on itself. The slab was cut from the crystal at rev-vdW-DF2's lattice (a = 5.016, b = 3.715, c = 7.040 Å), and is 6.9 Å thick, with its lowest 44% of atoms held and Ni outermost. In rev-vdW-DF2 it had the lowest surface energy, by only 1 to 3%, of 57 endings of 9 low-index faces that aren't polar, each in its smallest cell, at chemical potentials midway between those of the film's equilibria with its two neighbouring solids. In rev-vdW-DF2's tests of this slab with Cl, CO and an adatom, a finer k-mesh than the energies' moved an energy of adsorption by up to 0.007 eV (0.5%), a wider cell (where the site was the same) by 0.009 eV (0.7%), and more held layers by 0.07 eV (5.0%), where the percentages are of those energies' mean size. The film is taken to be this form of the crystal, though it may grow in another, or be amorphous.", "method": "Plane-wave PAW DFT. rev-vdW-DF2 made the structures and vibrations, from starts that learned potentials proposed, and r²SCAN+rVV10, optB88-vdW and RPBE are single points on those structures. optB88-vdW is close kin to rev-vdW-DF2, so their agreement shows little, and RPBE has no dispersion, so it binds large fragments too weakly. A star marks what is adsorbed. Each fragment is alone in its cell on a clean face, where a film that grows is crowded and rough. Energies are electronic, with no zero-point energy unless they say so. The slab is Ni48Si24, with its lowest 32 atoms held, in a cell of 1.05 nm² by 25 Å, with a dipole correction. Its k-mesh is 2×2 shifted for structures and 3×3 for energies, which are extrapolated from a Gaussian smearing of 0.2 eV. Each energy had a search for lower electronic states. rev-vdW-DF2's also tested for a magnet, and the other methods have spin only where it found one. Free molecules and solids were relaxed in rev-vdW-DF2 too, in cells and meshes of their own, and each method has one cutoff for them and the slab. Atoms count as bonded within 1.22 times the sum of their covalent radii plus 0.1 Å, and hollows of different stacking aren't told apart. Wavenumbers are with the slab held still, so by the reduced mass the stretch of a bond to one of its atoms is too low, by up to about half where that atom is much the lighter.", "search": "The learned potential PET-MAD relaxed 112 starts, which were made by docking it at random sites. It then tried 96 changes to the lowest. Another learned potential relaxed 144 more starts. DFT relaxed 5 of the proposed structures.", "known_errors": ["Against 9 binding energies of H, O and small molecules on Ru, Rh and Ir, derived from measurements, the mean absolute error was 0.33 eV (29% of the mean size) in rev-vdW-DF2, 0.49 (43%) in r²SCAN+rVV10, 0.33 (29%) in optB88-vdW and 0.29 (25%) in RPBE. In rev-vdW-DF2, all of them were too strong. RPBE's error is mostly that of NH₃ and two alkanes, which it binds too weakly or not at all. In rev-vdW-DF2, 7 differences between them of over 0.2 eV (0.61 on average) were 25% off, and 100% had the right sign. So rev-vdW-DF2 missed our pass mark (0.2 eV and 25%, with differences under 50% off and 85% right in sign). Trends between faces are barely tested. No measured case had a halogen, a precursor or a large ligand, or was on Mo or a compound.", "A random 75 early fragments were searched again, about three times as hard and from another seed. In rev-vdW-DF2 that found a state over 0.1 eV lower (3% of a mean formation energy) in 6 of them, by at most 0.8 eV. The larger ones among them had had about 50 to 65 starts on PET-MAD, where later ones have 112."], "formation_energy_eV": {"reaction": "5 CH4(g) + H2O(g) + NH3(g) → CH3N(CH3)CHC(CH2)O* + 8 H2(g)", "rev-vdW-DF2": 4.22, "r²SCAN+rVV10": 4.7, "optB88-vdW": 4.14, "RPBE": 6.73, "range": "2.59 eV, 52% of their mean size (0.56 eV without RPBE)", "signs": "agree"}, "in_rev-vdW-DF2": {"bonded": "C to 1 Ni (×3); O to 1 Ni; N to 1 Ni", "bonds_to_the_slab_Å": {"C1–Ni(s)": [2.07], "C4–Ni(s)": [2.11], "O5–Ni(s)": [1.95], "C6–Ni(s)": [2.09], "N8–Ni(s)": [2.04]}, "own_bonds_Å": {"C1–C4": 1.45, "C4–O5": 1.3, "C4–C6": 1.46, "C6–N8": 1.44, "N8–C9": 1.48, "N8–C13": 1.48}, "bader_charge_e": -0.5, "bader_charges_e": {"C1": -0.18, "C4": 0.7, "O5": -1.12, "C6": 0.16, "N8": -0.98, "C9": 0.29, "C13": 0.29}, "work_function_eV": {"clean": 4.95, "with_it": 4.12}, "d_band_centre_of_the_bonded_atoms_when_clean_eV": -1.43, "largest_move_of_a_slab_atom_Å": 0.48, "wavenumbers_cm-1": "72 87 144 181 188 212 236 276 288 314 344 372 395 451 513 609 628 720 759 834 903 911 967 1000 1066 1081 1136 1149 1199 1258 1355 1379 1389 1409 1415 1422 1430 1441 1449 2913 2919 3002 3007 3012 3032 3043 3056 3099", "poses_and_their_eV_above_it_on_the_structures_mesh": [["C to 1 Ni (×3); O to 1 Ni; N to 1 Ni", 0.0], ["C to 1 Ni (×3); O to 1 Si; N to 1 Ni", 0.04], ["C to 1 Ni (×2); O to 1 Ni; N to 1 Ni", 0.18], ["C to 1 Ni (×3); O to 1 Si; N to 1 Ni", 0.26], ["C to 1 Si; C to 1 Ni (×2); O to 1 Ni; N to 1 Ni", 0.35]], "structure_Å": "C1 0.00 0.00 1.74; H2 -1.09 -0.11 1.68; H3 0.51 -0.79 2.31; C4 0.49 1.36 1.84; O5 -0.27 2.41 1.73; C6 1.95 1.38 1.86; H7 2.42 0.51 2.33; N8 2.83 2.51 1.80; C9 4.11 2.24 2.49; H10 4.55 1.31 2.10; H11 4.81 3.06 2.28; H12 3.95 2.15 3.58; C13 2.28 3.81 2.25; H14 1.34 4.03 1.73; H15 2.08 3.77 3.34; H16 3.02 4.59 2.04; Ni(s) 1.27 0.37 0.15; Ni(s) -1.23 2.85 0.09; Ni(s) 3.02 2.24 -0.21"}, "run_times": ["a search for a fragment's poses with the learned potential PET-MAD (88 atoms): 731 s on 16 vCPUs (Intel Xeon).", "relaxations with a learned potential, and not DFT (88 atoms): 26 s on one shared H100.", "rev-vdW-DF2 relaxation of a slab, 6 runs (72 to 88 atoms): 23 to 154 s each on 16 vCPUs (AMD EPYC, Intel Xeon).", "rev-vdW-DF2 single point on a slab, with a search for lower electronic states, 4 runs (72 to 88 atoms): 17 to 622 s each on 16 vCPUs (AMD EPYC, Intel Xeon).", "r²SCAN+rVV10 single point on a slab, with a search for lower electronic states, 2 runs (72 to 88 atoms): 100 to 328 s each on 16 vCPUs (AMD EPYC, Intel Xeon).", "optB88-vdW single point on a slab, with a search for lower electronic states, 2 runs (72 to 88 atoms): 37 to 54 s each on 16 vCPUs (AMD EPYC).", "RPBE single point on a slab, with a search for lower electronic states, 2 runs (72 to 88 atoms): 30 to 44 s each on 16 vCPUs (AMD EPYC).", "rev-vdW-DF2 force constants of an adsorbate by finite differences in the DFT code, 3 runs (88 atoms): 540 to 611 s each on 16 vCPUs (AMD EPYC, Intel Xeon)."]}